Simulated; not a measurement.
{"formula": "Y3FeAl3Sn2", "space_group": "P-62m", "property": "Bader charges", "method": {"name": "r²SCAN, with Bader's analysis of the density", "program": "our DFT code", "known_error": "In our tests on over 100 crystals, our DFT code's and VASP's mean charges of an element differed by 0.01 e in the median, and by about 0.3 e at most, in perchlorates, where our DFT code's match a calculation with all the electrons."}, "notes": ["A Bader charge is not an oxidation state: in a salt it's usually smaller, and in an alloy it also counts how the atoms share the space.", "Our own script averages the atoms' charges, and gives any maximum of the density on a bond between two like atoms of a non-metal or metalloid to those atoms.", "Electrons between the atoms, as in an electride, count as an atom's unless the density has a maximum there.", "The values leave out spin–orbit coupling.", "The remaining notes are on the crystal's structure and ground state.", "r²SCAN puts the magnetic metals Cr, Fe and Co too low in energy beside many of their compounds, so one that has been made can seem unstable, most of all where that element is among its competing phases.", "r²SCAN can give a metal moments that are too large, or that the real one lacks, and can choose the wrong order."], "values": {"mean_charges_e": {"Y": 1.56, "Fe": -1.74, "Al": 0.35, "Sn": -1.99}, "mean_basin_volumes_Å3": {"Y": 16.6, "Fe": 23.5, "Al": 17.0, "Sn": 35.7}}, "structure": {"cell": {"a": 7.255, "c": 4.29}, "sites": [["Y", "3f", 0.3904, 0, 0], ["Fe", "1a", 0, 0, 0], ["Al", "3g", 0.7838, 0, 0.5], ["Sn", "2d", "1/3", "2/3", 0.5]], "relaxed_in": "r²SCAN", "starting_structure": "a calculated one from the Alexandria database"}, "ground_state": {"method": "r²SCAN", "program": "our DFT code", "energy_above_hull_meV_per_atom": 64, "magnetic_order": "antiferromagnetic"}, "run_times": {"this_property": ["Our DFT code, r²SCAN single point with Bader charges (18 atoms, 5×5×5 k-mesh, spin-polarised): 33 s on 16 vCPUs (AMD EPYC)."]}}